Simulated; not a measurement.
{"formula": "P3N5", "space_group": "Imm2", "property": "large polarons", "method": {"name": "r²SCAN, by Fröhlich's model and Feynman's solution of it, from the band masses, the Born charges and the vibrations at Γ", "program": "dft", "known_error": "In our tests on six simple semiconductors and halides, the electrons' coupling lay within 20% of the value that follows from measurements in five (listed by Devreese, arXiv:cond-mat/0004497) and was half of it in CuCl (whose measured phonon we took from memory), and holes, edges of d or f bands and compounds of Pb, Bi or Po weren't tested."}, "notes": ["Masses are in electron masses, at the polar phonons' energy from each band edge, and α is the Fröhlich coupling. The model leaves out short-range forces, which can trap a carrier whatever its α.", "Here k is in the reciprocal vectors of the cell that is given.", "The remaining notes are on the crystal's structure and ground state.", "The measured crystal that matches it was made under high pressure, and may be only metastable at normal pressure.", "A real form can lie above another if it is made at high pressure or temperature. DFT can also misrank two forms, as r²SCAN puts rutile above anatase, and hcp Co above bcc.", "The gap in r²SCAN is typically 20 to 30% too narrow, by our tests."], "structure": {"cell": {"a": 2.616, "b": 12.933, "c": 4.433}, "sites": [["P", "2a", 0, 0, 0], ["P", "4d", 0, 0.3176, 0.1532], ["N", "2b", 0, 0.5, 0.6971], ["N", "4d", 0, 0.1039, 0.7769], ["N", "4d", 0, 0.2249, 0.427]], "relaxed_in": "r²SCAN", "starting_structure": "a measured one from the Crystallography Open Database"}, "values": {"electron_frohlich_coupling": 1.05, "electron_polaron_binding_meV": 128, "electron_polaron_mass_m_e": 1.4, "hole_frohlich_coupling": 1.37, "hole_polaron_binding_meV": 169, "hole_polaron_mass_m_e": 1.7, "mean_longitudinal_polar_phonon_meV": 121}, "ground_state": {"method": "r²SCAN", "program": "dft", "energy_above_hull_meV_per_atom": 88, "magnetic_order": "none"}, "notes_on_the_results": {"notes": ["ε∞ is 4.83 and ε₀ is 9.59, and 1/ε∞ − 1/ε₀, as a mean over directions, is 0.102. The longitudinal polar modes that screen most lie between 71 and 157 meV.", "Electrons, at a point near k = (0.45, 1, 0.38): the conductivity mass is 1.2, and α uses ⟨√m⟩² = 0.91. Summed over the polar modes, α is 1.05, and with a mean phonon of 121 meV the length √(ħ/2mω) is 5.9 Å. That is only a few atomic spacings, so the model's values are rough. The polaron is bound by 128 meV, and its mass is 1.4. At 0.20 Å⁻¹ from this edge the band is still within 0.03 eV of it, where even the heaviest fitted mass would put it 0.10 eV away. So the band is flatter along that way than the model takes it to be, or has another valley there, and these carriers' values are rough.", "Holes, at a point near k = (0.16, 1, 0): the conductivity mass is 1.1, and α uses ⟨√m⟩² = 1.6. Summed over the polar modes, α is 1.37, and with a mean phonon of 122 meV the length √(ħ/2mω) is 4.4 Å. That is only a few atomic spacings, so the model's values are rough. The polaron is bound by 169 meV, and its mass is 1.7. With the band's anisotropy, the coupling adds to the polaron's mass, to first order, as α = 2.04 would in a round band. By direction and band, the masses run from about 0.41 to 5.9 or more, so one mass stands for them only roughly.", "Each band within 0.12 eV of an edge is calculated out to 0.4 Å⁻¹ from it, and interpolated smoothly between the calculated directions. The conductivity mass is from the carriers' mean squared speed in those bands, by Boltzmann's weights. Their kT is set to two fifths of the phonons' energy, so that a parabolic band's current would be carried at that energy.", "For the coupling and the range of masses, a band is taken as a parabola in each direction, which understates α and the polaron's mass where it flattens further out. Where it doesn't reach the phonons' energy, the parabola is fitted where it comes nearest to that, and is rough. In the coupling, a split-off band counts by its Boltzmann factor at 300 K, or is left out if it's over 0.04 eV away and flat in some direction. A polaron's mass is the conductivity mass times the factor that Feynman's whole solution gives for the ellipsoid that best fits its band.", "The remaining notes are on the crystal's structure and ground state.", "The crystal lies 88 meV per atom above another structure of this formula, one from the Materials Project in space group C2/c."]}, "run_times": {"this_property": ["r²SCAN DFPT Γ-point phonons, permittivity and Born charges with their ground state (8 atoms, 135 k-points, further k-points of its own for the field's response): 12 s on 16 vCPUs (AMD EPYC).", "r²SCAN single point with band energies, 4 runs (8 atoms, 135 k-points): from 5 s (bands at 1 k-point) to 9 s (bands at 99 k-points) on 4 vCPUs (AMD EPYC), summing to 28 s.", "Together these used 5.1 vCPU-minutes."]}}